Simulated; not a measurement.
{"formula": "ZnBeCr4S8", "space_group": "F-43m", "property": "orbital make-up of the electronic states", "method": {"name": "r²SCAN, with Löwdin's projections of the states", "program": "our DFT code", "known_error": "In our tests on 61 crystals, our DFT code and VASP agreed within 0.05 eV on a centre and 1 point on a share nine times in ten, but another choice of orbitals often changes a share by 10 to 60% of itself, and typically moves a centre by 0.1 eV, or by 0.3 for an early metal's d and 0.7 for a metal's p."}, "notes": ["Our DFT code projects the states on free atoms' orbitals, made orthogonal by Löwdin's method, and our own script averages over energy, so counts and shares are approximate.", "A shell's centre is the mean energy of the middle 80% of its filled states, over all its element's atoms, and its marks are the means around their 10% and 90% points. Its count includes its share of the bonds, so a formally empty shell has one too.", "In our tests against measurement (in arXiv:1505.05245 and arXiv:2007.11150), r²SCAN put the d states of Zn and Cd 1.6 to 3.2 eV too high.", "Energies are from the valence-band top, and states are counted down to −17 eV. A shell may have gaps between its marks, so its centre is a mean and needn't be a level. Weight in a distant band can pull a mark far out, and the centre too.", "The shares of the highest filled and the lowest empty state are means over any states that are degenerate with them. Those within 0.3 eV can differ, since a flatter band nearby can outweigh that state.", "The rest of the states lies in shells that aren't named, such as most elements' outer s, or in no orbital, as between the atoms. Most metals' empty p shells aren't projected on, so their neighbours' counts and shares take in part of that weight.", "The remaining notes are on the crystal's structure and ground state.", "r²SCAN can choose the wrong magnetic order, or give one to a crystal that really has none."], "caution": "The crystal's structure or ground state is in some doubt; see the notes after the results.", "values": {"filled_shells": {"Zn 3d": {"electrons_per_atom": 10.0, "centre_eV": -6.73, "lower_mark_eV": -7.0, "upper_mark_eV": -5.7}, "Cr 3d": {"electrons_per_atom": 4.7, "centre_eV": -2.11, "lower_mark_eV": -5.4, "upper_mark_eV": -0.7}, "S 3p": {"electrons_per_atom": 4.7, "centre_eV": -3.02, "lower_mark_eV": -5.3, "upper_mark_eV": -0.9}}, "shares_within_0.3_eV_of_the_valence_band_top_percent": {"S 3p": 69, "Cr 3d": 28, "Zn 3d": 1, "the rest": 3}, "shares_within_0.3_eV_of_the_conduction_band_bottom_percent": {"Cr 3d": 64, "S 3p": 17, "the rest": 19}, "shares_of_the_highest_filled_state_percent": {"S 3p": 73, "Cr 3d": 25, "Zn 3d": 1, "the rest": 2}, "shares_of_the_lowest_empty_state_percent": {"Cr 3d": 78, "S 3p": 4, "the rest": 18}}, "structure": {"cell": {"a": 9.84}, "sites": [["Zn", "4a", 0, 0, 0], ["Be", "4c", 0.25, 0.25, 0.25], ["Cr", "16e", 0.6233, 0.6233, 0.6233], ["S", "16e", 0.3774, 0.3774, 0.3774], ["S", "16e", 0.8651, 0.8651, 0.8651]], "relaxed_in": "r²SCAN", "starting_structure": "a calculated one, made by putting other elements into a structure from the Materials Project or the Crystallography Open Database and relaxing it with the learned potential PET-OMat"}, "ground_state": {"method": "r²SCAN", "program": "our DFT code", "energy_above_hull_meV_per_atom": 4, "magnetic_order": "antiferromagnetic"}, "notes_on_the_results": {"notes": ["The remaining notes are on the crystal's structure and ground state.", "In its magnetic order, a distortion strains the crystal by up to 0.3% and shifts atoms by up to 0.01 Å, which is averaged out in the structure that is given.", "Without a U, the gap in r²SCAN of a compound with moments on an open d shell can be several times too narrow."]}, "run_times": {"this_property": ["Our DFT code, r²SCAN single point with density of states (28 atoms, 48 k-points, 384-point k-mesh for the density of states, spin-polarised): 1.7 min on 16 vCPUs (Intel Xeon)."]}}